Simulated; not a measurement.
{"series": "NH₃ splitting across the bonds of fluorosilicate glass (SiOF) with 7% F", "what_changes": "the bond", "about": "These values are gathered from the members' own records, and the series may have further members that aren't given here. A pair of members is compared in the methods that have both. The methods disagree on it if two put it in opposite orders, each by more than any stated margin, and it's otherwise too close to tell if one is within that margin. Signs are counted likewise. A percentage is null where the mean size is within the margin. Agreement between methods doesn't show that they're right.", "quantities": [{"quantity": "the lowest top over the free gas, in eV", "methods_and_checks": ["Plane-wave PAW DFT in VASP 6.6.1, at Γ, in periodic amorphous cells with no surface, which a learned potential quenched or annealed and DFT relaxed. The learned potential PET-MAD searched the bonds, and r²SCAN+rVV10 repeated a few. The other methods are single points at its structures. A molecule H–Y splits across a bond M–X, to give M–Y and X–H. It reacts, with no second one to help it, and energies have no zero-point term. A top is a path's highest saddle, and its barrier counts from the lowest minimum found before it, inside the film. A lowest value is among the few bonds that DFT repeated, and a typical one is a mean over about three near the potential's median. Energies over the free gas include the strain of making room in a cell of fixed volume, which a surface would spare, and which can outweigh the bonds' own energies in a dense film or for a large molecule. At a metal, Y usually ends among several cations, of which M is only one and needn't be the nearest, so a film's different bonds can give much the same products. In a silicate X may have no second Si, so that the reaction there cuts no bridge between two Si. These reactions missed our thin check against measurements: the lowest energies of reaction were about 1.1 eV (530%) too low, the measured ones lay between our lowest and typical ones, and one of three orders was wrong. In small molecules all four functionals put such tops about 0.2 eV (15%) under CCSD(T)'s, so their agreement doesn't bound the error. A typical value is also unsure by about 0.2 eV (11 to 27%), from the choice of bonds. In films with a metal, a harder search moved values by up to 0.4 eV (about half their size), and a large molecule's typical ones by far more."], "members": [{"member": "Si–F", "r²SCAN+rVV10": 0.45, "r²SCAN": 0.69, "rev-vdW-DF2": 0.4, "PBE0-D3(BJ)": 0.54}, {"member": "Si–O", "r²SCAN+rVV10": 0.39, "r²SCAN": 0.61, "rev-vdW-DF2": 0.28, "PBE0-D3(BJ)": 0.39}], "agreement": {"margin": 0.1, "all methods": {"on_each_member's_sign": {"agree": 2, "disagree": 0}, "on_each_pair's_order": {"agree": 0, "disagree": 0, "too_close_to_tell": 1}}, "r²SCAN against r²SCAN+rVV10": {"on_each_member's_sign": {"agree": 2, "disagree": 0}, "on_each_pair's_order": {"agree": 0, "disagree": 0, "too_close_to_tell": 1}, "mean_difference": 0.23, "mean_absolute_difference_as_percent_of_the_mean_size": 54.8, "mean_absolute_difference_in_changes_between_members_as_percent_of_their_mean_size": null}, "rev-vdW-DF2 against r²SCAN+rVV10": {"on_each_member's_sign": {"agree": 2, "disagree": 0}, "on_each_pair's_order": {"agree": 0, "disagree": 0, "too_close_to_tell": 1}, "mean_difference": -0.08, "mean_absolute_difference_as_percent_of_the_mean_size": 19.0, "mean_absolute_difference_in_changes_between_members_as_percent_of_their_mean_size": null}, "PBE0-D3(BJ) against r²SCAN+rVV10": {"on_each_member's_sign": {"agree": 2, "disagree": 0}, "on_each_pair's_order": {"agree": 0, "disagree": 0, "too_close_to_tell": 1}, "mean_difference": 0.045, "mean_absolute_difference_as_percent_of_the_mean_size": 10.7, "mean_absolute_difference_in_changes_between_members_as_percent_of_their_mean_size": null}}}, {"quantity": "the barrier at the bond with the lowest top, in eV", "methods_and_checks": ["Plane-wave PAW DFT in VASP 6.6.1, at Γ, in periodic amorphous cells with no surface, which a learned potential quenched or annealed and DFT relaxed. The learned potential PET-MAD searched the bonds, and r²SCAN+rVV10 repeated a few. The other methods are single points at its structures. A molecule H–Y splits across a bond M–X, to give M–Y and X–H. It reacts, with no second one to help it, and energies have no zero-point term. A top is a path's highest saddle, and its barrier counts from the lowest minimum found before it, inside the film. A lowest value is among the few bonds that DFT repeated, and a typical one is a mean over about three near the potential's median. Energies over the free gas include the strain of making room in a cell of fixed volume, which a surface would spare, and which can outweigh the bonds' own energies in a dense film or for a large molecule. At a metal, Y usually ends among several cations, of which M is only one and needn't be the nearest, so a film's different bonds can give much the same products. In a silicate X may have no second Si, so that the reaction there cuts no bridge between two Si. These reactions missed our thin check against measurements: the lowest energies of reaction were about 1.1 eV (530%) too low, the measured ones lay between our lowest and typical ones, and one of three orders was wrong. In small molecules all four functionals put such tops about 0.2 eV (15%) under CCSD(T)'s, so their agreement doesn't bound the error. A typical value is also unsure by about 0.2 eV (11 to 27%), from the choice of bonds. In films with a metal, a harder search moved values by up to 0.4 eV (about half their size), and a large molecule's typical ones by far more."], "members": [{"member": "Si–F", "r²SCAN": 0.69, "rev-vdW-DF2": 0.53, "PBE0-D3(BJ)": 0.72}, {"member": "Si–O", "r²SCAN+rVV10": 0.86, "r²SCAN": 0.84, "rev-vdW-DF2": 0.72, "PBE0-D3(BJ)": 0.81}]}, {"quantity": "the lowest energy of reaction, in eV", "methods_and_checks": ["Plane-wave PAW DFT in VASP 6.6.1, at Γ, in periodic amorphous cells with no surface, which a learned potential quenched or annealed and DFT relaxed. The learned potential PET-MAD searched the bonds, and r²SCAN+rVV10 repeated a few. The other methods are single points at its structures. A molecule H–Y splits across a bond M–X, to give M–Y and X–H. It reacts, with no second one to help it, and energies have no zero-point term. A top is a path's highest saddle, and its barrier counts from the lowest minimum found before it, inside the film. A lowest value is among the few bonds that DFT repeated, and a typical one is a mean over about three near the potential's median. Energies over the free gas include the strain of making room in a cell of fixed volume, which a surface would spare, and which can outweigh the bonds' own energies in a dense film or for a large molecule. At a metal, Y usually ends among several cations, of which M is only one and needn't be the nearest, so a film's different bonds can give much the same products. In a silicate X may have no second Si, so that the reaction there cuts no bridge between two Si. These reactions missed our thin check against measurements: the lowest energies of reaction were about 1.1 eV (530%) too low, the measured ones lay between our lowest and typical ones, and one of three orders was wrong. In small molecules all four functionals put such tops about 0.2 eV (15%) under CCSD(T)'s, so their agreement doesn't bound the error. A typical value is also unsure by about 0.2 eV (11 to 27%), from the choice of bonds. In films with a metal, a harder search moved values by up to 0.4 eV (about half their size), and a large molecule's typical ones by far more."], "members": [{"member": "Si–F", "r²SCAN+rVV10": 0.7, "r²SCAN": 0.81, "rev-vdW-DF2": 0.64, "PBE0-D3(BJ)": 0.59}, {"member": "Si–O", "r²SCAN+rVV10": -0.07, "r²SCAN": 0.15, "rev-vdW-DF2": -0.09, "PBE0-D3(BJ)": -0.05}], "agreement": {"margin": 0.1, "all methods": {"on_each_member's_sign": {"agree": 1, "disagree": 0, "too_close_to_tell": 1}, "on_each_pair's_order": {"agree": 1, "disagree": 0}}, "r²SCAN against r²SCAN+rVV10": {"on_each_member's_sign": {"agree": 1, "disagree": 0, "too_close_to_tell": 1}, "on_each_pair's_order": {"agree": 1, "disagree": 0}, "mean_difference": 0.165, "mean_absolute_difference_as_percent_of_the_mean_size": 42.9, "mean_absolute_difference_in_changes_between_members_as_percent_of_their_mean_size": 14.3}, "rev-vdW-DF2 against r²SCAN+rVV10": {"on_each_member's_sign": {"agree": 1, "disagree": 0, "too_close_to_tell": 1}, "on_each_pair's_order": {"agree": 1, "disagree": 0}, "mean_difference": -0.04, "mean_absolute_difference_as_percent_of_the_mean_size": 10.4, "mean_absolute_difference_in_changes_between_members_as_percent_of_their_mean_size": 5.2}, "PBE0-D3(BJ) against r²SCAN+rVV10": {"on_each_member's_sign": {"agree": 1, "disagree": 0, "too_close_to_tell": 1}, "on_each_pair's_order": {"agree": 1, "disagree": 0}, "mean_difference": -0.045, "mean_absolute_difference_as_percent_of_the_mean_size": 16.9, "mean_absolute_difference_in_changes_between_members_as_percent_of_their_mean_size": 16.9}}}, {"quantity": "a typical top over the free gas, in eV", "methods_and_checks": ["Plane-wave PAW DFT in VASP 6.6.1, at Γ, in periodic amorphous cells with no surface, which a learned potential quenched or annealed and DFT relaxed. The learned potential PET-MAD searched the bonds, and r²SCAN+rVV10 repeated a few. The other methods are single points at its structures. A molecule H–Y splits across a bond M–X, to give M–Y and X–H. It reacts, with no second one to help it, and energies have no zero-point term. A top is a path's highest saddle, and its barrier counts from the lowest minimum found before it, inside the film. A lowest value is among the few bonds that DFT repeated, and a typical one is a mean over about three near the potential's median. Energies over the free gas include the strain of making room in a cell of fixed volume, which a surface would spare, and which can outweigh the bonds' own energies in a dense film or for a large molecule. At a metal, Y usually ends among several cations, of which M is only one and needn't be the nearest, so a film's different bonds can give much the same products. In a silicate X may have no second Si, so that the reaction there cuts no bridge between two Si. These reactions missed our thin check against measurements: the lowest energies of reaction were about 1.1 eV (530%) too low, the measured ones lay between our lowest and typical ones, and one of three orders was wrong. In small molecules all four functionals put such tops about 0.2 eV (15%) under CCSD(T)'s, so their agreement doesn't bound the error. A typical value is also unsure by about 0.2 eV (11 to 27%), from the choice of bonds. In films with a metal, a harder search moved values by up to 0.4 eV (about half their size), and a large molecule's typical ones by far more."], "members": [{"member": "Si–F", "note": "It's over 3 bonds.", "r²SCAN+rVV10": 0.83, "r²SCAN": 1.06, "rev-vdW-DF2": 0.78, "PBE0-D3(BJ)": 0.9}, {"member": "Si–O", "note": "It's over 3 bonds.", "r²SCAN+rVV10": 1.47, "r²SCAN": 1.71, "rev-vdW-DF2": 1.41, "PBE0-D3(BJ)": 1.52}], "agreement": {"margin": 0.1, "all methods": {"on_each_member's_sign": {"agree": 2, "disagree": 0}, "on_each_pair's_order": {"agree": 1, "disagree": 0}}, "r²SCAN against r²SCAN+rVV10": {"on_each_member's_sign": {"agree": 2, "disagree": 0}, "on_each_pair's_order": {"agree": 1, "disagree": 0}, "mean_difference": 0.235, "mean_absolute_difference_as_percent_of_the_mean_size": 20.4, "mean_absolute_difference_in_changes_between_members_as_percent_of_their_mean_size": 1.6}, "rev-vdW-DF2 against r²SCAN+rVV10": {"on_each_member's_sign": {"agree": 2, "disagree": 0}, "on_each_pair's_order": {"agree": 1, "disagree": 0}, "mean_difference": -0.055, "mean_absolute_difference_as_percent_of_the_mean_size": 4.8, "mean_absolute_difference_in_changes_between_members_as_percent_of_their_mean_size": 1.6}, "PBE0-D3(BJ) against r²SCAN+rVV10": {"on_each_member's_sign": {"agree": 2, "disagree": 0}, "on_each_pair's_order": {"agree": 1, "disagree": 0}, "mean_difference": 0.06, "mean_absolute_difference_as_percent_of_the_mean_size": 5.2, "mean_absolute_difference_in_changes_between_members_as_percent_of_their_mean_size": 3.1}}}, {"quantity": "a typical barrier, in eV", "methods_and_checks": ["Plane-wave PAW DFT in VASP 6.6.1, at Γ, in periodic amorphous cells with no surface, which a learned potential quenched or annealed and DFT relaxed. The learned potential PET-MAD searched the bonds, and r²SCAN+rVV10 repeated a few. The other methods are single points at its structures. A molecule H–Y splits across a bond M–X, to give M–Y and X–H. It reacts, with no second one to help it, and energies have no zero-point term. A top is a path's highest saddle, and its barrier counts from the lowest minimum found before it, inside the film. A lowest value is among the few bonds that DFT repeated, and a typical one is a mean over about three near the potential's median. Energies over the free gas include the strain of making room in a cell of fixed volume, which a surface would spare, and which can outweigh the bonds' own energies in a dense film or for a large molecule. At a metal, Y usually ends among several cations, of which M is only one and needn't be the nearest, so a film's different bonds can give much the same products. In a silicate X may have no second Si, so that the reaction there cuts no bridge between two Si. These reactions missed our thin check against measurements: the lowest energies of reaction were about 1.1 eV (530%) too low, the measured ones lay between our lowest and typical ones, and one of three orders was wrong. In small molecules all four functionals put such tops about 0.2 eV (15%) under CCSD(T)'s, so their agreement doesn't bound the error. A typical value is also unsure by about 0.2 eV (11 to 27%), from the choice of bonds. In films with a metal, a harder search moved values by up to 0.4 eV (about half their size), and a large molecule's typical ones by far more."], "members": [{"member": "Si–F", "note": "It's over 3 bonds.", "r²SCAN+rVV10": 1.29, "r²SCAN": 1.31, "rev-vdW-DF2": 1.19, "PBE0-D3(BJ)": 1.31}, {"member": "Si–O", "note": "It's over 3 bonds.", "r²SCAN+rVV10": 1.86, "r²SCAN": 1.88, "rev-vdW-DF2": 1.74, "PBE0-D3(BJ)": 1.85}], "agreement": {"margin": 0.1, "all methods": {"on_each_member's_sign": {"agree": 2, "disagree": 0}, "on_each_pair's_order": {"agree": 1, "disagree": 0}}, "r²SCAN against r²SCAN+rVV10": {"on_each_member's_sign": {"agree": 2, "disagree": 0}, "on_each_pair's_order": {"agree": 1, "disagree": 0}, "mean_difference": 0.02, "mean_absolute_difference_as_percent_of_the_mean_size": 1.3, "mean_absolute_difference_in_changes_between_members_as_percent_of_their_mean_size": 0.0}, "rev-vdW-DF2 against r²SCAN+rVV10": {"on_each_member's_sign": {"agree": 2, "disagree": 0}, "on_each_pair's_order": {"agree": 1, "disagree": 0}, "mean_difference": -0.11, "mean_absolute_difference_as_percent_of_the_mean_size": 7.0, "mean_absolute_difference_in_changes_between_members_as_percent_of_their_mean_size": 3.5}, "PBE0-D3(BJ) against r²SCAN+rVV10": {"on_each_member's_sign": {"agree": 2, "disagree": 0}, "on_each_pair's_order": {"agree": 1, "disagree": 0}, "mean_difference": 0.005, "mean_absolute_difference_as_percent_of_the_mean_size": 1.0, "mean_absolute_difference_in_changes_between_members_as_percent_of_their_mean_size": 5.3}}}, {"quantity": "a typical energy of reaction, in eV", "methods_and_checks": ["Plane-wave PAW DFT in VASP 6.6.1, at Γ, in periodic amorphous cells with no surface, which a learned potential quenched or annealed and DFT relaxed. The learned potential PET-MAD searched the bonds, and r²SCAN+rVV10 repeated a few. The other methods are single points at its structures. A molecule H–Y splits across a bond M–X, to give M–Y and X–H. It reacts, with no second one to help it, and energies have no zero-point term. A top is a path's highest saddle, and its barrier counts from the lowest minimum found before it, inside the film. A lowest value is among the few bonds that DFT repeated, and a typical one is a mean over about three near the potential's median. Energies over the free gas include the strain of making room in a cell of fixed volume, which a surface would spare, and which can outweigh the bonds' own energies in a dense film or for a large molecule. At a metal, Y usually ends among several cations, of which M is only one and needn't be the nearest, so a film's different bonds can give much the same products. In a silicate X may have no second Si, so that the reaction there cuts no bridge between two Si. These reactions missed our thin check against measurements: the lowest energies of reaction were about 1.1 eV (530%) too low, the measured ones lay between our lowest and typical ones, and one of three orders was wrong. In small molecules all four functionals put such tops about 0.2 eV (15%) under CCSD(T)'s, so their agreement doesn't bound the error. A typical value is also unsure by about 0.2 eV (11 to 27%), from the choice of bonds. In films with a metal, a harder search moved values by up to 0.4 eV (about half their size), and a large molecule's typical ones by far more."], "members": [{"member": "Si–F", "note": "It's over 3 bonds.", "r²SCAN+rVV10": 0.78, "r²SCAN": 0.87, "rev-vdW-DF2": 0.7}, {"member": "Si–O", "note": "It's over 3 bonds.", "r²SCAN+rVV10": 0.76, "r²SCAN": 1.0, "rev-vdW-DF2": 0.79, "PBE0-D3(BJ)": 0.79}]}]}